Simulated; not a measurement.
{"property": "binding energies and charge levels of a defect pair", "host": "zinc-blende CdTe", "formula": "CdTe", "space_group": "F-43m", "defect": "Ag on a site of Cd next to Ga on a site of Cd", "symbol": "Ag_Cd–Ga_Cd", "method": "The defects' values and the gaps are calculated by DFT, and not measured. The main ones are the hybrid HSE06's, with r²SCAN's beside them where those were obtained. The program is the DFT code, a plane-wave PAW code, at 420 eV, with one mean-value k-point in each supercell. In every functional the cell is held at r²SCAN's lattice, and the host's sites and the distances between them are r²SCAN's. At each charge r²SCAN relaxed many starts in the small cell (sites, bonds made or broken, spins and random moves), and the best of those in the main cell. HSE06 then relaxed the best few at the charges that might be stable, with further starts where a carrier might settle on one atom. Charged cells have Kumagai and Oba's correction (Phys. Rev. B 89, 195205), by our own code, with the static permittivity. Band edges are the perfect crystal's in the same functional, a hybrid's from a coarse mesh plus r²SCAN's change to a fine one, and they aren't shifted to the measured gap. As a check of the size, r²SCAN's lowest structures were relaxed again in the large cell. There is no spin–orbit coupling, dispersion term or vibrational energy. Each run's spin is collinear and fixed. Open shells with no net spin were tried only on dangling bonds in a covalent crystal, or where some moments had turned over by themselves. Holes on separate anions were mostly tried only with parallel spins, so their net spin is undecided.", "known_error": "Against 60 measured levels of pairs, most of them in Si and none a deep one in an oxide, this method's HSE06 missed by 0.09 eV on average and by at most 0.42, so close levels or spins may be in the wrong order, and 14 of the 60 came out metastable or at or beyond a band's edge. Against 18 measured binding energies HSE06 missed by 0.21 eV on average and by at most 0.74, nearly always binding too strongly. Other functionals' values weren't checked against measurements. Levels in wide-gap oxides and nitrides are probably less sure, since they move with the share of exact exchange. The large cell moved about 95% of r²SCAN's levels and bindings by 0.09 eV or less, though it tends to move a layered host's further. Searching 61 defects again, with three times the random moves, found a lower state in HSE06 for 5 of them, by 0.2 to 0.5 eV, and at 7 of 183 stable charges.", "definitions": "The two parts are nearest neighbours of their kinds of site, and an interstitial lies beside its partner or on an atom beside it. A binding energy is the separate parts' energy less the pair's, so it's positive where they attract. At a fixed charge the parts share it in the cheapest way that their counted states allow, which may leave a hole (h⁺) or an electron (e⁻) to the crystal. At a given Fermi level each has its own stable charge, and electrons come and go at that level. A neutral defect is the lowest of its neutral state and its charged ones with their carriers given to the crystal, at the band's edge or self-trapped. Each charge has the lowest sites, shape and spin that were found for it, so a level may join states on unlike sites. Levels are thermodynamic. Stable charges, structures and unlabelled values are HSE06's. A level at or just beyond an edge is of a localised state, and may lie inside the real gap, above all where HSE06's is too narrow. Another functional's values are for the same charges, from its own valence band, and may lie outside its own gap. They're left out where no such state was obtained in it, or its lowest isn't counted. A state isn't counted if a carrier has over 30% of its weight spread on the far half of the atoms, so shallow, hydrogen-like levels are missing, and such a donor or acceptor shows as charged across the gap. Nor is one in which the host breaks down at an extreme charge, by joining its anions with more holes than the parts bring or by further atoms leaving their sites, though most that have a milder charge's shape do count, as do most pairs with v_O at +2. Such states weren't searched in full. A state's energy is its cell's less the perfect cell's, with its electrons exchanged at the valence band's top and no reservoir for its atoms. Its nearest atoms are in Å from its middle. An atom's moment is the spin in its share of the cell, which can be a neighbour's dangling bond's. A small v is a vacancy.", "notes_with_values_in_HSE06_unless_they_name_another_method": [], "band_gap_eV": {"HSE06": 1.51, "r2SCAN": 1.17}, "binding_energies": {"at_fixed_charge": [{"reaction": "Ag_Cd(-1) + Ga_Cd(+1) → Ag_Cd–Ga_Cd(0)", "binding_eV": {"HSE06": 0.33, "r2SCAN": 0.32, "r2SCAN_in_the_large_cell": 0.33}}], "by_fermi_level_in_HSE06": [{"fermi_level": "the valence band's top", "reaction": "Ag_Cd(0) + Ga_Cd(+1) + e⁻ → Ag_Cd–Ga_Cd(0)", "binding_eV": {"HSE06": 0.17}}, {"fermi_level": "mid-gap", "reaction": "Ag_Cd(-1) + Ga_Cd(+1) → Ag_Cd–Ga_Cd(0)", "binding_eV": {"HSE06": 0.33}}, {"fermi_level": "the conduction band's bottom", "reaction": "Ag_Cd(-1) + Ga_Cd(+1) → Ag_Cd–Ga_Cd(0)", "binding_eV": {"HSE06": 0.33}}], "between_neutral_defects_in_HSE06": {"binding_eV": {"HSE06": 1.69}, "with_their_carriers_in_the_crystal": ["Ga_Cd(+1)"]}}, "stable_charges_in_HSE06": [0], "charge_transition_levels": [], "parts_alone": {"Ag_Cd": {"stable_charges_in_HSE06": [0, -1], "charge_transition_levels": [{"transition": "(0/-1)", "above_valence_band_eV": {"HSE06": 0.16}, "below_conduction_band_in_HSE06_eV": 1.35}]}, "Ga_Cd": {"stable_charges_in_HSE06": [1], "charge_transition_levels": []}}, "states": [{"method": "HSE06", "charge": 1, "stable_for_fermi_levels_eV": null, "net_spin_μB": 1, "structure": "One Ga lies on a 4-fold site of Cd, with 4 Te at 2.64 to 2.68 Å. One Ag lies on a 4-fold site of Cd, with 4 Te at 2.78 to 2.84 Å. Those two atoms are 4.59 Å apart. Its largest moments, in μB, are 0.14 on Te and 0.10 on Te.", "energy_eV": {"HSE06": 5140.184}, "of_which_Kumagai_Oba_correction_eV": 0.047}, {"method": "HSE06", "charge": 0, "stable_for_fermi_levels_eV": [0.0, 1.51], "net_spin_μB": 0, "structure": "One Ga lies on a 4-fold site of Cd, with 4 Te at 2.64 to 2.68 Å. One Ag lies on a 4-fold site of Cd, with 4 Te at 2.79 to 2.83 Å. Those two atoms are 4.56 Å apart.", "energy_eV": {"HSE06": 5140.142}, "of_which_Kumagai_Oba_correction_eV": 0, "nearest_atoms": ["Ga -1.61 -0.02 1.61", "Ag 1.61 0.02 -1.61", "Te -0.07 -1.51 0.07", "Te -3.18 -1.53 3.18", "Te -3.15 1.56 0.08", "Te -0.08 1.56 3.15", "Te 3.28 1.62 -0.04", "Te 0.05 1.62 -3.28", "Te 3.24 -1.59 -3.24"]}], "search": {"charges_tried": [-2, -1, 0, 1, 2], "r2SCAN_relaxations_in_the_small_cell": 189, "r2SCAN_relaxations_in_the_main_cell": 13, "HSE06_relaxations": 5}, "host_crystal": {"lattice": "relaxed in r²SCAN", "primitive_cell_Å": ["3.2787 -3.2787 0.0000", "-3.2787 0.0000 -3.2787", "3.2787 3.2787 0.0000"], "atoms_Å": ["Cd 0.0000 0.0000 0.0000", "Te 1.6394 -1.6394 -1.6393"], "static_permittivity_in_r2SCAN_xx_yy_zz": [10.7, 10.7, 10.7], "supercells": {"small": {"atoms": 64, "nearest_image_Å": 13.1}, "main": {"atoms": 216, "nearest_image_Å": 19.7, "matrix": [[-3, -6, -3], [-3, 0, 3], [-3, 0, -3]], "k_point": [0.23, -0.23, -0.25]}, "large": {"atoms": 304, "nearest_image_Å": 24.1}}}, "run_times": ["search of many r²SCAN relaxations, four at a time, in the small cell, 9 runs (64 atoms): 1,258 to 3,950 s each on 16 vCPUs (AMD EPYC).", "r²SCAN relaxation, in the main cell, 14 runs: 7 to 45 s each on one H100.", "HSE06 band edges, in the primitive cell (2 atoms): 16 s on 32 vCPUs (AMD EPYC).", "r²SCAN band edges, in the primitive cell, 2 runs (2 atoms): 8 to 29 s each on 32 vCPUs (AMD EPYC).", "HSE06 relaxation, in the main cell, 6 runs: 29 to 100 s each on one H100.", "r²SCAN relaxation, in the large cell, 3 runs: 12 to 35 s each on one H100."]}